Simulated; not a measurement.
{"formula": "CaTaO2N", "space_group": "Pmc2_1", "property": "an insulator's quasiparticle gap, as photoemission measures it", "method": {"name": "a repeat of G₀W₀, starting from the crystal as relaxed in r²SCAN", "program": "VASP 6.6.1", "settings": {"start": "r²SCAN"}, "as_run": ["G₀W₀ was repeated only on a coarser k-mesh and with the smaller bases, with no estimate of the repeat's own error. The corrections for finer meshes and for the largest basis are our DFT code's in both results, and are unchecked."], "by_quantity": ["band gap, least direct gap: G₀W₀ from r²SCAN"], "the_first_calculation_in_general": "One step of many-body perturbation theory corrects a starting functional's band edges for screened exchange and correlation. Excitons, phonons and spin–orbit coupling, which usually lower absorption edges, are left out. Started from r²SCAN it averaged 0.1 eV above 24 simple solids' measured gaps, and started from HSE06 0.3, scattering by 0.2. From r²SCAN, shallow filled d levels left gaps too narrow, by 1.4 eV in CuCl and 0.5 in ZnO, probably partly because our basis is incomplete. Our DFT code calculates the quasiparticle levels. Our own scripts extrapolate them in plane waves and k-points, interpolate the corrections onto the crystal's denser bands, and for heavy atoms may estimate spin–orbit coupling from its effect in r²SCAN.", "caveats": ["The real crystal has O and N mixed. This is an ordered model of it."]}, "caution": "Some of these results are doubtful; see the notes after them.", "values": {"band_gap_by_G₀W₀_from_r²SCAN_in_eV": 2.96, "least_direct_gap_by_G₀W₀_from_r²SCAN_in_eV": 3.02, "excess_of_the_least_direct_gap_over_the_band_gap_by_G₀W₀_from_r²SCAN_in_eV": 0.06}, "structure": {"cell": {"a": 7.788, "b": 5.559, "c": 5.667}, "sites": [["Ca", "2a", 0, 0.2352, 0], ["Ca", "2b", 0.5, 0.2565, 0.0825], ["Ta", "4c", 0.2543, 0.2645, 0.5469], ["O", "2a", 0, 0.329, 0.5475], ["O", "2b", 0.5, 0.1531, 0.5026], ["O", "4c", 0.2034, 0.0378, 0.2348], ["N", "4c", 0.2953, 0.4643, 0.8154]], "relaxed_in": "r²SCAN", "starting_structure": "a calculated one from the Materials Project"}, "notes_on_the_results": {"notes": ["VASP repeated G₀W₀ from r²SCAN on the ground state's structure, with its own PAW files, on 2 k-points. A band edge lies off that mesh, so the two codes are taken to differ there as they do on it. VASP also repeated the runs that extrapolate the basis, up to a cutoff of 165 eV in the screening, on a coarse mesh. The corrections for finer meshes and higher cutoffs are our DFT code's.", "Band gap by G₀W₀: 2.96 eV with VASP's runs in place of those of our DFT code, against 2.92 from our DFT code alone. The least direct gap is 3.02 eV, against 2.98.", "G₀W₀ was repeated only on a coarser k-mesh and with the smaller bases, with no estimate of the repeat's own error. The corrections for finer meshes and for the largest basis are our DFT code's in both results, and are unchecked."]}, "run_times": {"this_calculation": ["VASP, G₀W₀@r²SCAN quasiparticle energies with their ground state, 3 runs (20 atoms, 2 k-points): from 3.5 min (672 bands, 105 eV screening cutoff) to 7.6 min (1,264 bands, 165 eV screening cutoff) on 16 vCPUs (AMD EPYC), summing to 16 min."]}}